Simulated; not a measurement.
{"formula": "LaY4In5", "space_group": "P4/mmm", "property": "surface energy and work function", "of": {"face": "(0 0 1)", "terminations": ["In, with Y at 1.81 Å, In at 3.65 Å, Y at 5.49 Å, In at 7.34 Å and Y at 9.18 Å beneath it as cut", "La, with In at 2.13 Å beneath it as cut"]}, "method": {"name": "r²SCAN on a slab", "program": "dft", "known_error": "In our r²SCAN tests, work functions were 0.2 eV too low on average and up to 0.7 (37 faces of 16 crystals), and five elements' mean surface energies within 21% of measurement; compounds' are untested."}, "notes": ["The surface stress is rough: in our test on one face of a metal, it went from 0.8 to 1.9 N/m with the mesh and the thickness.", "The cut breaks 27.7 La–In (3.43 Å) and 6.9 La–Y (3.94 Å) bonds per nm², for the two new faces together.", "The slab's two sides differ, so its energy and stress are their means, and any pair of numbers is in the order of the terminations.", "The slab is bare and stoichiometric. A learned potential (PET-OMat) chose its cut and starting positions, from which r²SCAN relaxed it, with its middle held. A reconstruction may have been missed, and no other thickness was tried."], "structure": {"cell": {"a": 3.799, "c": 18.93}, "sites": [["La", "1a", 0, 0, 0], ["Y", "2g", 0, 0, 0.208], ["Y", "2g", 0, 0, 0.4025], ["In", "1d", 0.5, 0.5, 0.5], ["In", "2h", 0.5, 0.5, 0.1123], ["In", "2h", 0.5, 0.5, 0.3052]], "relaxed_in": "r²SCAN", "starting_structure": "a calculated one from the Alexandria database", "slab": {"atoms": 10, "thickness_A": 18.9, "surface_cell": {"a": 3.8, "b": 3.8, "gamma": 90.0}}}, "values": {"mean_surface_energy_J_per_m2": 1.1, "work_function_eV": [4.02, 3.2], "mean_tensile_surface_stress_averaged_over_directions_N_per_m": 1.1, "outer_atoms_move_out_from_slab_middle_A": [{"In": -0.05}, {"La": -0.08}]}, "ground_state": {"method": "r²SCAN", "program": "dft", "energy_above_hull_meV_per_atom": 17, "magnetic_order": "none"}, "notes_on_the_results": {"notes": ["Another cut of this face gives 1.14 J/m²."]}, "run_times": {"this_property": ["The learned potential PET-OMat, first guess at the structure, which DFT may not use (10 atoms): 13 s on 4 vCPUs (AMD EPYC).", "The learned potential PET-OMat, screening and relaxations of candidate slabs, 3 runs (at most 112 atoms): from 27 s (1 face) to 2.4 min (15 faces) on 16 vCPUs (Intel Xeon), summing to 3.3 min.", "r²SCAN relaxation in a fixed cell, 5 runs (cell with vacuum): from 11 s (10 atoms, 100 k-points, 4 steps) to 37 s (30 atoms, 20 k-points, 5 steps) on 16 vCPUs (AMD EPYC), summing to 2.1 min.", "r²SCAN single point, 8 runs: from 7 s (10 atoms, 900 k-points) to 76 s (30 atoms, 45 k-points, cell with vacuum) on 16 vCPUs, summing to 4.3 min.", "r²SCAN single point (10 atoms, 225 k-points, cell with vacuum): 70 s on 4 vCPUs (Intel Xeon).", "Together these used 2.7 vCPU-hours.", "These runs were for 5 cuts of its faces together."]}}